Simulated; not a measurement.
{"formula": "HoNiAl", "space_group": "P-62m", "property": "electron–phonon coupling and superconductivity", "method": {"name": "Harmonic phonons and their coupling to the electrons by linear response in r²SCAN, without spin–orbit coupling, and then the isotropic Eliashberg equations, with an assumed μ* of 0.13, the conventional value (arXiv:cond-mat/9604124), which we take at the phonons' root mean square energy", "program": "our DFT code", "known_error": "In our tests on 39 superconductors it gave 0.3 to 5.5 times the measured transition temperature, and typically 1.3 times, on 20 its λ was typically 1.5 times the value inferred from experiment, and a few metals that hardly superconduct, or don't, got transitions of up to 12 K, but no crystal in those tests has 4f moments."}, "notes": ["The mesh of phonons stands for a supercell 11 Å wide. The electrons' smearing of 0.4 eV, with which the phonons were calculated, can hide a weak charge-density wave. For the sums over the Fermi surface, the phonons and their coupling were interpolated onto a much denser mesh.", "Spin fluctuations are left out, and if they are strong here they would lower the transition, or remove it. The 4f moments of Ho, which would break the pairs and could remove any transition, are left out.", "In our test, V and two compounds of Ni got three to five times their measured transitions, and other crystals that are rich in V, Cr or Ni may too.", "Our own script gets the gap at 0 K, which is Δ and not 2Δ, from the isotropic transition by Mitrović's fit, the coherence length from that gap, and the penetration depth from λ and the plasma energy, as means over directions for a crystal without defects.", "The remaining notes are on the crystal's structure and ground state.", "A real form can lie above another if it is made at high pressure or temperature. DFT can also misrank two forms, as r²SCAN puts rutile above anatase, and hcp Co above bcc.", "Ho is calculated as trivalent, with its 4f electrons held in the core, so their moment and levels are left out. Its PAW file is pslibrary's, regenerated with an added f projector that was set by agreement with VASP."], "caution": "Some of these results are doubtful; see the notes after them.", "structure": {"cell": {"a": 6.956, "c": 3.787}, "sites": [["Ho", "3f", 0.4181, 0, 0], ["Ni", "1a", 0, 0, 0], ["Ni", "2d", "1/3", "2/3", 0.5], ["Al", "3g", 0.7645, 0, 0.5]], "relaxed_in": "r²SCAN", "starting_structure": "a calculated one from the Materials Project"}, "values": {"electron_phonon_coupling_lambda": 0.57, "lambda_by_the_element_that_moves": {"Ho": 0.29, "Ni": 0.18, "Al": 0.1}, "three_lowest_branches_share_of_lambda_percent": 26, "most_strongly_coupled_share_of_the_zone_that_gives_half_of_lambda_percent": 46, "superconducting_temperature_without_4f_moments_K": 1.8, "superconducting_temperature_at_other_mu_star_without_4f_moments_K": {"0.10": 2.8, "0.16": 1.1}, "superconducting_temperature_anisotropic_without_4f_moments_K": 2.0, "superconducting_temperature_by_mcmillans_formula_without_4f_moments_K": 2.1, "superconducting_temperature_by_allen_and_dynes_formula_without_4f_moments_K": 2.2, "superconducting_gap_without_4f_moments_meV": 0.28, "gap_spread_without_4f_moments_percent": 31, "london_penetration_depth_without_4f_moments_nm": 60, "coherence_length_without_4f_moments_nm": 180, "sommerfeld_coefficient_with_phonon_enhancement_mJ_per_K2_per_mol_of_formula_units": 8.8, "states_of_both_spins_at_fermi_level_per_eV_per_atom": 0.79, "plasma_energy_eV": 4.1, "root_mean_square_fermi_speed_1e6_m_per_s": 0.38, "coupling_weighted_logarithmic_mean_phonon_energy_meV": 13, "coupling_weighted_root_mean_square_phonon_energy_meV": 18, "lambda_times_mean_square_phonon_energy_meV2": 180, "phonon_energy_below_which_half_of_lambda_lies_meV": 12, "highest_phonon_energy_meV": 40}, "ground_state": {"method": "r²SCAN", "program": "our DFT code", "energy_above_hull_meV_per_atom": 7, "magnetic_order_without_4f_moments": "none"}, "notes_on_the_results": {"notes": ["The anisotropic transition temperature is from equations that let the gap vary over the Fermi surface, and follow the density of states away from the Fermi level. At a quarter of that temperature, the middle 90% of the states at the Fermi level have gaps of 0.24 to 0.33 meV, a spread of 31% of their mean.", "With an eighth of the points on the mesh for the Fermi surface, λ comes out within 1%, and the transition within 0.1 K. The full mesh's density of states is within 3% of the converged one. The phonons' own mesh wasn't refined. At q = (0, 0, 0.5) and q = (0.5, 0, 0.5) in the reciprocal axes of the cell that is given, where a distortion would double the primitive cell, the phonons are merely interpolated, so an instability there could be missed.", "The remaining notes are on the crystal's structure and ground state.", "The crystal lies 7 meV per atom above another structure of this formula, one built by analogy with a form of HoNiGa, in space group Pnma."]}, "run_times": {"this_property": ["Our DFT code, r²SCAN single point, 2 runs (9 atoms): 13 s (96 k-points) and 43 s (637 k-points) on 4 vCPUs (Intel Xeon).", "Our DFT code, r²SCAN relaxation (9 atoms, 270 k-points, 8 steps): 77 s on 4 vCPUs (Intel Xeon).", "Our DFT code, r²SCAN relaxation (9 atoms, 637 k-points, 6 steps): 11 s on 16 vCPUs (AMD EPYC).", "Our DFT code, r²SCAN DFPT electron–phonon coupling with its ground state, Boltzmann resistivity and Eliashberg equations (9 atoms, 324 k-points, 12-point q-mesh, 6,144-point fine k- and q-mesh): 12 min on 60 vCPUs (Intel Xeon).", "Together these used 12 vCPU-hours."]}}